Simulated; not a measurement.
{"formula": "NH4SbO2", "space_group": "P2_1/c", "property": "spin–orbit splittings at the band edges", "method": {"name": "r²SCAN with spin–orbit coupling", "program": "dft", "known_error": "In our tests on 11 semiconductors with no atom heavier than tellurium, r²SCAN's split-off energies were typically 5% under the measured ones (in Carrier and Wei, arXiv:cond-mat/0403409), while its gaps are usually too narrow, and its spin splittings have had only one test against measurement (Sakano et al., arXiv:1205.3005)."}, "notes": ["The bands, and so the gap, were made self-consistent with spin–orbit coupling, with no atom moved.", "The crystal has an inversion, which with time reversal keeps every level twofold, so no band's spins are split.", "Coordinates of k are in the reciprocal axes of the conventional cell.", "The remaining notes are on the crystal's structure and ground state.", "The gap in r²SCAN+rVV10 is typically 20 to 30% too narrow, by our tests."], "values": {"r²SCAN_gap_without_the_coupling_eV": 3.25, "r²SCAN_gap_with_the_coupling_eV": 3.24, "valence_top_at": "near k = (0.21, 0, 0)", "conduction_bottom_at": "near k = (0.5, 0.35, 0)", "valence_spin_splitting_meV": 0, "valence_spin_splitting_coefficient_α_eV_Å": 0, "conduction_spin_splitting_meV": 0, "conduction_spin_splitting_coefficient_α_eV_Å": 0}, "structure": {"cell": {"a": 5.283, "b": 4.773, "c": 12.63, "beta": 92.69}, "sites": [["N", "4e", 0.2472, 0.2466, 0.005], ["H", "4e", 0.0916, 0.2489, 0.0525], ["H", "4e", 0.2417, 0.0633, 0.9586], ["H", "4e", 0.2407, 0.0736, 0.4563], ["H", "4e", 0.4148, 0.2495, 0.0508], ["Sb", "4e", 0.2645, 0.724, 0.2485], ["O", "4e", 0.2336, 0.7438, 0.8985], ["O", "4e", 0.3696, 0.1786, 0.7519]], "relaxed_in": "r²SCAN+rVV10", "starting_structure": "a guess, made by putting other elements into another crystal's structure, and relaxing or resizing it with learned potentials"}, "ground_state": {"method": "r²SCAN+rVV10", "program": "dft", "energy_above_hull_meV_per_atom": 0, "magnetic_order": "none"}, "notes_on_the_results": {"notes": ["Without the coupling, neither edge is a threefold level that lies clear of the other bands, so no split-off energy is given."]}, "run_times": {"this_property": ["r²SCAN single point (32 atoms, 32 k-points): 5 s on 4 vCPUs (AMD EPYC).", "r²SCAN single point (32 atoms, 120 k-points): 10 s on 16 vCPUs (Intel Xeon).", "r²SCAN single point with band energies, 3 runs (32 atoms, 32 k-points): from 4 s (bands at 40 k-points) to 12 s (bands at 70 k-points) on 16 vCPUs, summing to 23 s.", "r²SCAN+SOC single point with band energies (32 atoms, 32 k-points, with a search for the band edges over many further k-points): 8 s on 16 vCPUs (AMD EPYC).", "Together these used 11 vCPU-minutes."]}}